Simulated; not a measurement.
{"formula": "TiAgZn4", "space_group": "P6/mmm", "property": "plasma frequency and Fermi velocity", "method": {"name": "r²SCAN", "program": "The DFT code and BoltzTraP2 26.3.1", "known_error": "In our tests on 28 metals, its plasma frequencies missed the measured ones by 13% in the median and were mostly too high, most of all in the magnets Fe and FeSn, at 1.7 and 2.6 times the measured."}, "notes": ["BoltzTraP2 interpolated the bands from 210 irreducible k-points. The sums over the Fermi surface are at 300 K, without spin–orbit coupling. The plasma frequency is Drude's, unscreened. All electrons are taken to have one mean free path λ, which isn't calculated. Correlations that make electrons heavier are left out.", "These are the figures of the magnetic order that is given, and can change much with that order."], "caution": "The crystal's structure or ground state is in some doubt; see the notes after the results.", "values": {"plasma_frequency_eV": 4.95, "rms_fermi_velocity_1e5_m_per_s": 5.55, "resistivity_times_mean_free_path_1e-16_ohm_m2": 11.9, "lowest_plasma_frequency_eV": 4.44, "highest_plasma_frequency_eV": 5.83, "resistivity_times_mean_free_path_along_best_axis_1e-16_ohm_m2": 9.31, "resistivity_times_mean_free_path_along_worst_axis_1e-16_ohm_m2": 13.8, "spin_polarisation_of_current_percent": -12}, "structure": {"cell": {"a": 4.25, "c": 5.802}, "sites": [["Ti", "1a", 0, 0, 0], ["Ag", "1b", 0, 0, 0.5], ["Zn", "4h", "1/3", "2/3", 0.2381]], "relaxed_in": "r²SCAN", "starting_structure": "a calculated one from the Alexandria database"}, "ground_state": {"method": "r²SCAN", "program": "dft", "energy_above_hull_meV_per_atom": 44, "magnetic_order": "ferromagnetic", "kind_of_order_is_decided_in_this_method": false}, "notes_on_the_results": {"notes": ["The plasma frequency is 4.44 eV in the ab plane and 5.83 along c, with a root mean square of 4.95.", "The resistivity times λ is 13.8 × 10⁻¹⁶ Ω m² in the ab plane and 9.31 along c, with a harmonic mean of 11.9.", "The mean plasma frequency is 3.28 eV for the majority spin and 3.70 eV for the minority spin, which add in squares. In these sums the two spins have 0.24 and 0.22 states per eV and atom, with root-mean-square velocities of 5.08 and 6.02 × 10⁵ m/s. With one relaxation time, the current's spin polarisation is 12%, in favour of the minority spin.", "The remaining notes are on the crystal's structure and ground state.", "The magnetic order is undecided, since the lowest states are too close to rank with confidence. DFT often gives a metal weak moments that the real one lacks, so this one's may not be real."]}, "run_times": {"this_property": ["r²SCAN single point with band energies, 3 runs (6 atoms, 12×12×12 k-mesh, spin-polarised): from 10 s (bands at 80 k-points) to 25 s (bands at 320 k-points) on 16 vCPUs (AMD EPYC), summing to 50 s.", "BoltzTraP2, band interpolation and Boltzmann transport, 2 runs (6 atoms, 7 bands): 10 s (80 irreducible k-points) and 11 s (210 irreducible k-points) on 4 vCPUs (AMD EPYC).", "Together these used 15 vCPU-minutes."]}}